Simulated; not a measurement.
{"formula": "Ti2Rh3Al", "space_group": "P-3m1", "property": "plasma frequency and Fermi velocity", "method": {"name": "r²SCAN", "program": "The DFT code and BoltzTraP2 26.3.1", "known_error": "In our tests on 28 metals, its plasma frequencies missed the measured ones by 13% in the median and were mostly too high, most of all in the magnets Fe and FeSn, at 1.7 and 2.6 times the measured."}, "notes": ["BoltzTraP2 interpolated the bands from 2234 irreducible k-points. The sums over the Fermi surface are at 300 K, without spin–orbit coupling. The plasma frequency is Drude's, unscreened. All electrons are taken to have one mean free path λ, which isn't calculated. Correlations that make electrons heavier are left out."], "structure": {"cell": {"a": 4.294, "c": 10.723}, "sites": [["Ti", "1a", 0, 0, 0], ["Ti", "1b", 0, 0, 0.5], ["Ti", "2d", "1/3", "2/3", 0.1685], ["Rh", "2c", 0, 0, 0.2563], ["Rh", "2d", "1/3", "2/3", 0.4188], ["Rh", "2d", "1/3", "2/3", 0.9003], ["Al", "2d", "1/3", "2/3", 0.6624]], "relaxed_in": "r²SCAN", "starting_structure": "a calculated one from the Alexandria database"}, "values": {"plasma_frequency_eV": 2.41, "rms_fermi_velocity_1e5_m_per_s": 2.0, "resistivity_times_mean_free_path_1e-16_ohm_m2": 18.7, "lowest_plasma_frequency_eV": 2.38, "highest_plasma_frequency_eV": 2.45, "resistivity_times_mean_free_path_along_best_axis_1e-16_ohm_m2": 17.7, "resistivity_times_mean_free_path_along_worst_axis_1e-16_ohm_m2": 19.3}, "ground_state": {"method": "r²SCAN", "program": "dft", "energy_above_hull_meV_per_atom": 33, "magnetic_order": "none"}, "notes_on_the_results": {"notes": ["The plasma frequency is 2.38 eV in the ab plane and 2.45 along c, with a root mean square of 2.41. On their own k-mesh, these sums have 0.79 states per eV and atom at the Fermi level.", "The resistivity times λ is 19.3 × 10⁻¹⁶ Ω m² in the ab plane and 17.7 along c, with a harmonic mean of 18.7."]}, "run_times": {"this_property": ["r²SCAN single point with band energies (12 atoms, 243 k-points, bands at 68 k-points): 20 s on 4 vCPUs (AMD EPYC).", "r²SCAN single point with band energies, 10 runs (12 atoms, 243 k-points): from 7 s (bands at 119 k-points) to 22 s (bands at 846 k-points) on 16 vCPUs (AMD EPYC), summing to 2.8 min.", "BoltzTraP2, band interpolation and Boltzmann transport, 5 runs (12 atoms): from 3 s (6 bands, 68 irreducible k-points) to 39 s (8 bands, 2,234 irreducible k-points) on 4 vCPUs (AMD EPYC), summing to 58 s.", "Together these used 49 vCPU-minutes."]}}